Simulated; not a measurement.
{"material": "amorphous La₀.₇Zn₀.₃O₁.₁₆N₀.₁₃ on GaN", "family": "amorphous insulators on GaN and silicon carbide", "design": {"channel": "GaN", "host": "La", "guest": "Zn", "share": 0.3, "nitrogen": 0.1}, "what": "one periodic stack of amorphous La₀.₇Zn₀.₃O₁.₁₆N₀.₁₃ and GaN(0001), with two interfaces", "formula": "Ga120La33Zn14H18N127O62", "method": "Quenched from the melt with the learned potential PET-MAD, and partly relaxed in r²SCAN with the channel's inner planes held. The barriers use this stack's line-up, HSE06 edges for the channel, and dielectric-dependent PBE0 edges for the vibrating glass. The channel is two mirrored halves, whose backs are capped with hydrogen and face each other across a gap.", "check_against_measurements": {"summary": "Barriers for holes were compared with 18 photoemission values from three groups, mostly of simple oxides on GaN. A change of insulator within one group's values was 0.63 eV off, against 1.03 eV for predicting no change, but among the metal oxides alone it was hardly better than predicting no change. Barriers for electrons failed the same check (1.6 eV off, no better than no change), and oxynitrides, the interface's own dipole and the other properties are unchecked.", "properties": {"barrier for holes": {"bar": "missed, with an error in a change of 0.63 eV, where 0.5 was allowed and predicting no change gives 1.03", "least_change_taken_as_resolved": "0.65 eV"}}, "failed": {"barrier for electrons": "an error in a change of 1.63 eV, against a bar of 0.50 and 1.60 for predicting no change"}}, "known_limit": "Against 12 measured cases on GaN and SiC, ten of this method's conduction edges were within about 0.8 eV, as often high as low. MgO's was about 3 eV too low, and that of an oxide of Al and Ti 1.5 eV too high. So a change in the barrier for electrons between insulators was no better than predicting none.", "caveats": ["By our own rule, a cell is partly crystallised if its cations' strongest Bragg peak is over half a perfect crystal's. Glassy ones have 0.15 to 0.4 of it, and some lie between.", "The hybrid's gaps of these glasses can miss those of real films by about 2 eV either way. Silica's is 9.9 eV against a measured 8.9 (Afanas'ev and Stesmans, 2000), and MgO's barriers on GaN are 2.3 eV for holes and 0.1 for electrons, against a measured 1.2 and 2.8 (Supardan and colleagues, 2019)."], "against_photoemission": "This very pair wasn't compared. In the check's La₂O₃ on GaN, the barrier for holes is 0.97 eV below one group's measured value. Nitrogen moves the valence edge, and this design may miss by another amount.", "quench_ps": 14.4, "partly_crystallised": false, "strongest_bragg_peak_of_the_cations": 0.259, "barriers_ev": {"electrons": 0.636, "holes": 0.019}, "r2scan_gap_at_one_k_point_ev": 1.155, "largest_force_left_ev_angstrom": 0.077, "structure_from_learned_potential": {"lattice_angstrom": [[9.567, 5.524, 0.0], [-9.567, 5.524, 0.0], [0.0, 0.0, 48.882]], "sites_fractional": [["Ga", 0.9952, 0.4943, 0.5745], ["Ga", 0.1594, 0.8278, 0.5742], ["Ga", 0.0012, 0.0164, 0.5724], ["Ga", 0.1446, 0.313, 0.5724], ["Ga", 0.3226, 0.6566, 0.574], ["Ga", 0.3365, 0.1604, 0.573], ["Ga", 0.496, 0.4965, 0.5761], ["Ga", 0.6624, 0.8289, 0.5737], ["Ga", 0.5017, 0.9957, 0.5669], ["Ga", 0.6708, 0.3347, 0.5767], ["Ga", 0.8312, 0.6706, 0.5762], ["Ga", 0.8531, 0.1623, 0.574], ["N", 0.1602, 0.6622, 0.5608], ["N", 0.3325, 0.9928, 0.5604], ["N", 0.1764, 0.1655, 0.5588], ["N", 0.3232, 0.4873, 0.5625], ["N", 0.4929, 0.8244, 0.5606], ["N", 0.5031, 0.3312, 0.5624], ["N", 0.66, 0.6612, 0.5615], ["N", 0.8244, 0.9898, 0.5585], ["N", 0.6743, 0.1648, 0.564], ["N", 0.8315, 0.5025, 0.5624], ["N", 0.997, 0.84, 0.562], ["N", 0.9955, 0.335, 0.558], ["Ga", 0.1655, 0.6656, 0.521], ["Ga", 0.3312, 0.9989, 0.5199], ["Ga", 0.168, 0.1668, 0.5197], ["Ga", 0.3323, 0.4976, 0.5216], ["Ga", 0.4994, 0.8301, 0.52], ["Ga", 0.5009, 0.334, 0.5217], ["Ga", 0.6662, 0.6657, 0.5214], ["Ga", 0.8321, 0.9985, 0.5197], ["Ga", 0.6705, 0.1693, 0.521], ["Ga", 0.8336, 0.501, 0.5218], ["Ga", 0.9987, 0.834, 0.5215], ["Ga", 0.9999, 0.3344, 0.5195], ["N", 0.0, 0.5, 0.5078], ["N", 0.1667, 0.8333, 0.5078], ["N", 0.0, 0.0, 0.5078], ["N", 0.1667, 0.3333, 0.5078], ["N", 0.3333, 0.6667, 0.5078], ["N", 0.3333, 0.1667, 0.5078], ["N", 0.5, 0.5, 0.5078], ["N", 0.6667, 0.8333, 0.5078], ["N", 0.5, 0.0, 0.5078], ["N", 0.6667, 0.3333, 0.5078], ["N", 0.8333, 0.6667, 0.5078], ["N", 0.8333, 0.1667, 0.5078], ["Ga", 0.0, 0.5, 0.4677], ["Ga", 0.1667, 0.8333, 0.4677], ["Ga", 0.0, 0.0, 0.4677], ["Ga", 0.1667, 0.3333, 0.4677], ["Ga", 0.3333, 0.6667, 0.4677], ["Ga", 0.3333, 0.1667, 0.4677], ["Ga", 0.5, 0.5, 0.4677], ["Ga", 0.6667, 0.8333, 0.4677], ["Ga", 0.5, 0.0, 0.4677], ["Ga", 0.6667, 0.3333, 0.4677], ["Ga", 0.8333, 0.6667, 0.4677], ["Ga", 0.8333, 0.1667, 0.4677], ["N", 0.1667, 0.6667, 0.4546], ["N", 0.3333, 1.0, 0.4546], ["N", 0.1667, 0.1667, 0.4546], ["N", 0.3333, 0.5, 0.4546], ["N", 0.5, 0.8333, 0.4546], ["N", 0.5, 0.3333, 0.4546], ["N", 0.6667, 0.6667, 0.4546], ["N", 0.8333, 1.0, 0.4546], ["N", 0.6667, 0.1667, 0.4546], ["N", 0.8333, 0.5, 0.4546], ["N", 0.0, 0.8333, 0.4546], ["N", 1.0, 0.3333, 0.4546], ["Ga", 0.1667, 0.6667, 0.4146], ["Ga", 0.3333, 1.0, 0.4146], ["Ga", 0.1667, 0.1667, 0.4146], ["Ga", 0.3333, 0.5, 0.4146], ["Ga", 0.5, 0.8333, 0.4146], ["Ga", 0.5, 0.3333, 0.4146], ["Ga", 0.6667, 0.6667, 0.4146], ["Ga", 0.8333, 1.0, 0.4146], ["Ga", 0.6667, 0.1667, 0.4146], ["Ga", 0.8333, 0.5, 0.4146], ["Ga", 0.0, 0.8333, 0.4146], ["Ga", 1.0, 0.3333, 0.4146], ["N", 0.0, 0.5, 0.4015], ["N", 0.1667, 0.8333, 0.4015], ["N", 0.0, 0.0, 0.4015], ["N", 0.1667, 0.3333, 0.4015], ["N", 0.3333, 0.6667, 0.4015], ["N", 0.3333, 0.1667, 0.4015], ["N", 0.5, 0.5, 0.4015], ["N", 0.6667, 0.8333, 0.4015], ["N", 0.5, 0.0, 0.4015], ["N", 0.6667, 0.3333, 0.4015], ["N", 0.8333, 0.6667, 0.4015], ["N", 0.8333, 0.1667, 0.4015], ["Ga", 0.0, 0.5, 0.3615], ["Ga", 0.1667, 0.8333, 0.3615], ["Ga", 0.0, 0.0, 0.3615], ["Ga", 0.1667, 0.3333, 0.3615], ["Ga", 0.3333, 0.6667, 0.3615], ["Ga", 0.3333, 0.1667, 0.3615], ["Ga", 0.5, 0.5, 0.3615], ["Ga", 0.6667, 0.8333, 0.3615], ["Ga", 0.5, 0.0, 0.3615], ["Ga", 0.6667, 0.3333, 0.3615], ["Ga", 0.8333, 0.6667, 0.3615], ["Ga", 0.8333, 0.1667, 0.3615], ["N", 0.1667, 0.6667, 0.3484], ["N", 0.3333, 1.0, 0.3484], ["N", 0.1667, 0.1667, 0.3484], ["N", 0.3333, 0.5, 0.3484], ["N", 0.5, 0.8333, 0.3484], ["N", 0.5, 0.3333, 0.3484], ["N", 0.6667, 0.6667, 0.3484], ["N", 0.8333, 1.0, 0.3484], ["N", 0.6667, 0.1667, 0.3484], ["N", 0.8333, 0.5, 0.3484], ["N", 0.0, 0.8333, 0.3484], ["N", 1.0, 0.3333, 0.3484], ["H", 0.3333, 1.0, 0.3275], ["H", 0.1667, 0.1667, 0.3275], ["H", 0.3333, 0.5, 0.3275], ["H", 0.5, 0.8333, 0.3275], ["H", 0.6667, 0.6667, 0.3275], ["H", 0.6667, 0.1667, 0.3275], ["H", 0.8333, 0.5, 0.3275], ["H", 0.0, 0.8333, 0.3275], ["H", 1.0, 0.3333, 0.3275], ["Ga", 0.0024, 0.5031, 0.9977], ["Ga", 0.1685, 0.831, 0.0008], ["Ga", 0.0044, 0.0012, 0.0094], ["Ga", 0.1646, 0.3317, 0.0014], ["Ga", 0.3338, 0.6637, 0.0024], ["Ga", 0.3361, 0.1674, 0.9985], ["Ga", 0.4931, 0.4964, 0.9971], ["Ga", 0.6602, 0.8288, 0.9989], ["Ga", 0.5011, 0.004, 0.9991], ["Ga", 0.6688, 0.3462, 0.997], ["Ga", 0.8309, 0.6725, 0.9997], ["Ga", 0.8361, 0.1726, 0.9998], ["N", 0.1665, 0.6654, 0.0139], ["N", 0.3337, 0.0006, 0.0127], ["N", 0.1712, 0.1677, 0.0144], ["N", 0.3318, 0.4951, 0.014], ["N", 0.502, 0.8382, 0.0133], ["N", 0.4997, 0.3345, 0.0121], ["N", 0.6607, 0.6645, 0.0122], ["N", 0.833, 0.9995, 0.0117], ["N", 0.6684, 0.1738, 0.0112], ["N", 0.8364, 0.5069, 0.012], ["N", 0.0014, 0.8325, 0.0141], ["N", 0.9992, 0.336, 0.0134], ["Ga", 0.166, 0.6655, 0.0533], ["Ga", 0.3338, 0.0005, 0.0528], ["Ga", 0.1704, 0.1696, 0.0545], ["Ga", 0.3343, 0.4994, 0.0534], ["Ga", 0.5002, 0.8344, 0.0531], ["Ga", 0.5008, 0.3342, 0.0521], ["Ga", 0.665, 0.6655, 0.0525], ["Ga", 0.8304, 0.9998, 0.0537], ["Ga", 0.6663, 0.1684, 0.0521], ["Ga", 0.8339, 0.5001, 0.0522], ["Ga", 0.0001, 0.8302, 0.0544], ["Ga", 0.0001, 0.3347, 0.053], ["N", 0.0, 0.5, 0.0662], ["N", 0.1667, 0.8333, 0.0662], ["N", 0.0, 0.0, 0.0662], ["N", 0.1667, 0.3333, 0.0662], ["N", 0.3333, 0.6667, 0.0662], ["N", 0.3333, 0.1667, 0.0662], ["N", 0.5, 0.5, 0.0662], ["N", 0.6667, 0.8333, 0.0662], ["N", 0.5, 0.0, 0.0662], ["N", 0.6667, 0.3333, 0.0662], ["N", 0.8333, 0.6667, 0.0662], ["N", 0.8333, 0.1667, 0.0662], ["Ga", 0.0, 0.5, 0.1063], ["Ga", 0.1667, 0.8333, 0.1063], ["Ga", 0.0, 0.0, 0.1063], ["Ga", 0.1667, 0.3333, 0.1063], ["Ga", 0.3333, 0.6667, 0.1063], ["Ga", 0.3333, 0.1667, 0.1063], ["Ga", 0.5, 0.5, 0.1063], ["Ga", 0.6667, 0.8333, 0.1063], ["Ga", 0.5, 0.0, 0.1063], ["Ga", 0.6667, 0.3333, 0.1063], ["Ga", 0.8333, 0.6667, 0.1063], ["Ga", 0.8333, 0.1667, 0.1063], ["N", 0.1667, 0.6667, 0.1194], ["N", 0.3333, 1.0, 0.1194], ["N", 0.1667, 0.1667, 0.1194], ["N", 0.3333, 0.5, 0.1194], ["N", 0.5, 0.8333, 0.1194], ["N", 0.5, 0.3333, 0.1194], ["N", 0.6667, 0.6667, 0.1194], ["N", 0.8333, 1.0, 0.1194], ["N", 0.6667, 0.1667, 0.1194], ["N", 0.8333, 0.5, 0.1194], ["N", 0.0, 0.8333, 0.1194], ["N", 1.0, 0.3333, 0.1194], ["Ga", 0.1667, 0.6667, 0.1594], ["Ga", 0.3333, 1.0, 0.1594], ["Ga", 0.1667, 0.1667, 0.1594], ["Ga", 0.3333, 0.5, 0.1594], ["Ga", 0.5, 0.8333, 0.1594], ["Ga", 0.5, 0.3333, 0.1594], ["Ga", 0.6667, 0.6667, 0.1594], ["Ga", 0.8333, 1.0, 0.1594], ["Ga", 0.6667, 0.1667, 0.1594], ["Ga", 0.8333, 0.5, 0.1594], ["Ga", 0.0, 0.8333, 0.1594], ["Ga", 1.0, 0.3333, 0.1594], ["N", 0.0, 0.5, 0.1725], ["N", 0.1667, 0.8333, 0.1725], ["N", 0.0, 0.0, 0.1725], ["N", 0.1667, 0.3333, 0.1725], ["N", 0.3333, 0.6667, 0.1725], ["N", 0.3333, 0.1667, 0.1725], ["N", 0.5, 0.5, 0.1725], ["N", 0.6667, 0.8333, 0.1725], ["N", 0.5, 0.0, 0.1725], ["N", 0.6667, 0.3333, 0.1725], ["N", 0.8333, 0.6667, 0.1725], ["N", 0.8333, 0.1667, 0.1725], ["Ga", 0.0, 0.5, 0.2125], ["Ga", 0.1667, 0.8333, 0.2125], ["Ga", 0.0, 0.0, 0.2125], ["Ga", 0.1667, 0.3333, 0.2125], ["Ga", 0.3333, 0.6667, 0.2125], ["Ga", 0.3333, 0.1667, 0.2125], ["Ga", 0.5, 0.5, 0.2125], ["Ga", 0.6667, 0.8333, 0.2125], ["Ga", 0.5, 0.0, 0.2125], ["Ga", 0.6667, 0.3333, 0.2125], ["Ga", 0.8333, 0.6667, 0.2125], ["Ga", 0.8333, 0.1667, 0.2125], ["N", 0.1667, 0.6667, 0.2256], ["N", 0.3333, 1.0, 0.2256], ["N", 0.1667, 0.1667, 0.2256], ["N", 0.3333, 0.5, 0.2256], ["N", 0.5, 0.8333, 0.2256], ["N", 0.5, 0.3333, 0.2256], ["N", 0.6667, 0.6667, 0.2256], ["N", 0.8333, 1.0, 0.2256], ["N", 0.6667, 0.1667, 0.2256], ["N", 0.8333, 0.5, 0.2256], ["N", 0.0, 0.8333, 0.2256], ["N", 1.0, 0.3333, 0.2256], ["H", 0.3333, 1.0, 0.2465], ["H", 0.1667, 0.1667, 0.2465], ["H", 0.3333, 0.5, 0.2465], ["H", 0.5, 0.8333, 0.2465], ["H", 0.6667, 0.6667, 0.2465], ["H", 0.6667, 0.1667, 0.2465], ["H", 0.8333, 0.5, 0.2465], ["H", 0.0, 0.8333, 0.2465], ["H", 1.0, 0.3333, 0.2465], ["N", 0.4512, 0.7532, 0.6675], ["Zn", 0.3471, 0.8282, 0.8804], ["La", 0.1268, 0.9732, 0.7525], ["O", 0.0857, 0.8104, 0.7883], ["La", 0.2969, 0.9828, 0.9327], ["O", 0.8478, 0.0769, 0.6629], ["O", 0.329, 0.9651, 0.7559], ["La", 0.5683, 0.9578, 0.8217], ["O", 0.1836, 0.5771, 0.726], ["O", 0.2867, 0.554, 0.785], ["Zn", 0.1978, 0.6476, 0.9462], ["O", 0.7537, 0.7986, 0.898], ["O", 0.1382, 0.2892, 0.9649], ["O", 0.9336, 0.4466, 0.6716], ["La", 0.2206, 0.9289, 0.8263], ["O", 0.9895, 0.2614, 0.7314], ["O", 0.0192, 0.7413, 0.724], ["N", 0.2281, 0.8599, 0.6639], ["O", 0.7757, 0.0589, 0.9078], ["La", 0.9526, 0.4542, 0.7205], ["La", 0.7954, 0.0452, 0.7507], ["O", 0.6461, 0.4333, 0.7087], ["N", 0.4924, 0.7998, 0.863], ["N", 0.3385, 0.7639, 0.9177], ["La", 0.6624, 0.9157, 0.69], ["O", 0.6616, 0.8391, 0.9604], ["La", 0.9462, 0.2292, 0.8759], ["O", 0.4819, 0.4826, 0.9594], ["O", 0.4577, 0.5198, 0.8987], ["La", 0.6705, 0.5267, 0.6449], ["O", 0.0039, 0.064, 0.855], ["Zn", 0.2004, 0.9686, 0.6363], ["O", 0.9277, 0.1581, 0.7885], ["O", 0.1841, 0.13, 0.7886], ["La", 0.2665, 0.303, 0.6331], ["O", 0.5008, 0.0066, 0.9606], ["La", 0.5169, 0.2817, 0.7935], ["O", 0.3262, 0.1587, 0.9611], ["O", 0.7573, 0.7439, 0.6701], ["La", 0.69, 0.2103, 0.9349], ["O", 0.3312, 0.1353, 0.6108], ["O", 0.4485, 0.1118, 0.8278], ["O", 0.575, 0.7057, 0.7245], ["La", 0.2166, 0.7116, 0.7674], ["O", 0.4938, 0.1366, 0.9041], ["La", 0.2869, 0.3106, 0.9318], ["O", 0.6486, 0.1883, 0.7785], ["O", 0.1002, 0.3361, 0.9103], ["La", 0.7883, 0.7099, 0.7187], ["O", 0.8148, 0.3356, 0.8914], ["La", 0.6044, 0.2548, 0.8659], ["Zn", 0.5212, 0.027, 0.7547], ["La", 0.8771, 0.9913, 0.9428], ["O", 0.2215, 0.0583, 0.708], ["O", 0.9661, 0.5143, 0.7715], ["O", 0.6738, 0.329, 0.6151], ["La", 0.9296, 0.9726, 0.8133], ["Zn", 0.4954, 0.733, 0.6304], ["O", 0.3188, 0.652, 0.6113], ["La", 0.838, 0.2672, 0.6419], ["O", 0.1905, 0.849, 0.8707], ["O", 0.6791, 0.3784, 0.9593], ["La", 0.2903, 0.5834, 0.8337], ["O", 0.1402, 0.8097, 0.611], ["O", 0.986, 0.4535, 0.6114], ["O", 0.1021, 0.0425, 0.9199], ["O", 0.4674, 0.5344, 0.8227], ["O", 0.1971, 0.3783, 0.6694], ["La", 0.9299, 0.5604, 0.8737], ["O", 0.6643, 0.8542, 0.611], ["La", 0.6685, 0.5745, 0.9303], ["Zn", 0.4875, 0.8283, 0.9486], ["Zn", 0.0265, 0.3544, 0.9456], ["O", 0.3509, 0.6547, 0.966], ["O", 0.9369, 0.6799, 0.9103], ["O", 0.717, 0.4108, 0.8181], ["Zn", 0.5137, 0.4326, 0.735], ["O", 0.6278, 0.5073, 0.7676], ["La", 0.172, 0.3271, 0.7664], ["O", 0.8353, 0.8212, 0.7684], ["La", 0.9958, 0.8923, 0.885], ["O", 0.5631, 0.8904, 0.773], ["La", 0.1419, 0.636, 0.6408], ["N", 0.001, 0.163, 0.5998], ["O", 0.1563, 0.8126, 0.9632], ["La", 0.3501, 0.5575, 0.7015], ["N", 0.0109, 0.5086, 0.9584], ["Zn", 0.3952, 0.6386, 0.9064], ["O", 0.1101, 0.0716, 0.6507], ["O", 0.563, 0.1037, 0.6594], ["La", 0.0827, 0.1628, 0.695], ["La", 0.4717, 0.1904, 0.6979], ["O", 0.3111, 0.7884, 0.8147], ["O", 0.6912, 0.8293, 0.8184], ["La", 0.6318, 0.6472, 0.8572], ["La", 0.5603, 0.6803, 0.78], ["O", 0.6918, 0.4928, 0.8767], ["Zn", 0.1482, 0.8572, 0.697], ["N", 0.3193, 0.3495, 0.7298], ["O", 0.9063, 0.7469, 0.8389], ["Zn", 0.4153, 0.9059, 0.6632], ["O", 0.7442, 0.1614, 0.8418], ["O", 0.4904, 0.4947, 0.6144], ["O", 0.4545, 0.3038, 0.6594], ["O", 0.6212, 0.0654, 0.7197], ["La", 0.8686, 0.3231, 0.8062], ["La", 0.88, 0.9164, 0.6351], ["Zn", 0.4987, 0.1913, 0.6325], ["O", 0.8433, 0.7164, 0.9625], ["O", 0.8876, 0.9631, 0.7165], ["O", 0.0455, 0.4456, 0.8425], ["Zn", 0.6465, 0.8983, 0.8886], ["La", 0.8565, 0.6327, 0.7928], ["O", 0.8472, 0.1695, 0.9615], ["Zn", 0.97, 0.6554, 0.9486], ["O", 0.8188, 0.6844, 0.6135]]}, "structure_after_r2scan": {"lattice_angstrom": [[9.567, 5.524, 0.0], [-9.567, 5.524, 0.0], [0.0, 0.0, 48.882]], "sites_fractional": [["Ga", 0.9971, 0.4959, 0.5748], ["Ga", 0.1615, 0.8297, 0.5748], ["Ga", 0.0028, 0.0182, 0.5723], ["Ga", 0.1449, 0.314, 0.5727], ["Ga", 0.323, 0.6577, 0.5745], ["Ga", 0.338, 0.1622, 0.5732], ["Ga", 0.4986, 0.5008, 0.5766], ["Ga", 0.6645, 0.8309, 0.5743], ["Ga", 0.5026, 0.9963, 0.5676], ["Ga", 0.6728, 0.3374, 0.5767], ["Ga", 0.8332, 0.672, 0.5766], ["Ga", 0.8541, 0.1631, 0.5739], ["N", 0.1614, 0.6641, 0.5608], ["N", 0.3342, 0.9947, 0.5605], ["N", 0.1777, 0.1672, 0.5588], ["N", 0.3245, 0.4886, 0.5627], ["N", 0.4945, 0.8253, 0.5608], ["N", 0.5045, 0.3342, 0.5626], ["N", 0.6627, 0.6636, 0.5616], ["N", 0.8259, 0.9911, 0.5585], ["N", 0.675, 0.1662, 0.5638], ["N", 0.8337, 0.5044, 0.5623], ["N", 0.999, 0.8415, 0.5622], ["N", 0.9964, 0.3361, 0.5581], ["Ga", 0.1656, 0.6658, 0.5213], ["Ga", 0.3313, 0.9989, 0.5202], ["Ga", 0.1682, 0.167, 0.5198], ["Ga", 0.3323, 0.4977, 0.5219], ["Ga", 0.4995, 0.8303, 0.5204], ["Ga", 0.5011, 0.3347, 0.522], ["Ga", 0.6665, 0.6659, 0.5217], ["Ga", 0.8321, 0.9986, 0.5198], ["Ga", 0.6704, 0.1693, 0.5213], ["Ga", 0.834, 0.5015, 0.522], ["Ga", 0.999, 0.8341, 0.5218], ["Ga", 0.0, 0.3347, 0.5196], ["N", 0.0, 0.5, 0.5078], ["N", 0.1667, 0.8333, 0.5078], ["N", 0.0, 0.0, 0.5078], ["N", 0.1667, 0.3333, 0.5078], ["N", 0.3333, 0.6667, 0.5078], ["N", 0.3333, 0.1667, 0.5078], ["N", 0.5, 0.5, 0.5078], ["N", 0.6667, 0.8333, 0.5078], ["N", 0.5, 0.0, 0.5078], ["N", 0.6667, 0.3333, 0.5078], ["N", 0.8333, 0.6667, 0.5078], ["N", 0.8333, 0.1667, 0.5078], ["Ga", 0.0, 0.5, 0.4677], ["Ga", 0.1667, 0.8333, 0.4677], ["Ga", 0.0, 0.0, 0.4677], ["Ga", 0.1667, 0.3333, 0.4677], ["Ga", 0.3333, 0.6667, 0.4677], ["Ga", 0.3333, 0.1667, 0.4677], ["Ga", 0.5, 0.5, 0.4677], ["Ga", 0.6667, 0.8333, 0.4677], ["Ga", 0.5, 0.0, 0.4677], ["Ga", 0.6667, 0.3333, 0.4677], ["Ga", 0.8333, 0.6667, 0.4677], ["Ga", 0.8333, 0.1667, 0.4677], ["N", 0.1667, 0.6667, 0.4546], ["N", 0.3333, 1.0, 0.4546], ["N", 0.1667, 0.1667, 0.4546], ["N", 0.3333, 0.5, 0.4546], ["N", 0.5, 0.8333, 0.4546], ["N", 0.5, 0.3333, 0.4546], ["N", 0.6667, 0.6667, 0.4546], ["N", 0.8333, 1.0, 0.4546], ["N", 0.6667, 0.1667, 0.4546], ["N", 0.8333, 0.5, 0.4546], ["N", 0.0, 0.8333, 0.4546], ["N", 1.0, 0.3333, 0.4546], ["Ga", 0.1667, 0.6667, 0.4146], ["Ga", 0.3333, 1.0, 0.4146], ["Ga", 0.1667, 0.1667, 0.4146], ["Ga", 0.3333, 0.5, 0.4146], ["Ga", 0.5, 0.8333, 0.4146], ["Ga", 0.5, 0.3333, 0.4146], ["Ga", 0.6667, 0.6667, 0.4146], ["Ga", 0.8333, 1.0, 0.4146], ["Ga", 0.6667, 0.1667, 0.4146], ["Ga", 0.8333, 0.5, 0.4146], ["Ga", 0.0, 0.8333, 0.4146], ["Ga", 1.0, 0.3333, 0.4146], ["N", 0.0, 0.5, 0.4015], ["N", 0.1667, 0.8333, 0.4015], ["N", 0.0, 0.0, 0.4015], ["N", 0.1667, 0.3333, 0.4015], ["N", 0.3333, 0.6667, 0.4015], ["N", 0.3333, 0.1667, 0.4015], ["N", 0.5, 0.5, 0.4015], ["N", 0.6667, 0.8333, 0.4015], ["N", 0.5, 0.0, 0.4015], ["N", 0.6667, 0.3333, 0.4015], ["N", 0.8333, 0.6667, 0.4015], ["N", 0.8333, 0.1667, 0.4015], ["Ga", 0.0, 0.5, 0.3615], ["Ga", 0.1667, 0.8333, 0.3615], ["Ga", 0.0, 0.0, 0.3615], ["Ga", 0.1667, 0.3333, 0.3615], ["Ga", 0.3333, 0.6667, 0.3615], ["Ga", 0.3333, 0.1667, 0.3615], ["Ga", 0.5, 0.5, 0.3615], ["Ga", 0.6667, 0.8333, 0.3615], ["Ga", 0.5, 0.0, 0.3615], ["Ga", 0.6667, 0.3333, 0.3615], ["Ga", 0.8333, 0.6667, 0.3615], ["Ga", 0.8333, 0.1667, 0.3615], ["N", 0.1667, 0.6667, 0.3484], ["N", 0.3333, 1.0, 0.3484], ["N", 0.1667, 0.1667, 0.3484], ["N", 0.3333, 0.5, 0.3484], ["N", 0.5, 0.8333, 0.3484], ["N", 0.5, 0.3333, 0.3484], ["N", 0.6667, 0.6667, 0.3484], ["N", 0.8333, 1.0, 0.3484], ["N", 0.6667, 0.1667, 0.3484], ["N", 0.8333, 0.5, 0.3484], ["N", 0.0, 0.8333, 0.3484], ["N", 1.0, 0.3333, 0.3484], ["H", 0.3333, 1.0, 0.3275], ["H", 0.1667, 0.1667, 0.3275], ["H", 0.3333, 0.5, 0.3275], ["H", 0.5, 0.8333, 0.3275], ["H", 0.6667, 0.6667, 0.3275], ["H", 0.6667, 0.1667, 0.3275], ["H", 0.8333, 0.5, 0.3275], ["H", 0.0, 0.8333, 0.3275], ["H", 1.0, 0.3333, 0.3275], ["Ga", 0.0032, 0.5046, 0.9978], ["Ga", 0.1682, 0.8319, 0.0005], ["Ga", 0.0047, 0.0022, 0.0089], ["Ga", 0.1646, 0.3328, 0.0015], ["Ga", 0.3348, 0.6656, 0.0023], ["Ga", 0.3364, 0.1686, 0.9986], ["Ga", 0.4938, 0.497, 0.9971], ["Ga", 0.661, 0.8302, 0.9985], ["Ga", 0.5011, 0.0046, 0.9989], ["Ga", 0.6691, 0.3458, 0.9971], ["Ga", 0.8305, 0.6719, 0.9995], ["Ga", 0.8356, 0.174, 0.9999], ["N", 0.1676, 0.6672, 0.014], ["N", 0.3339, 0.0014, 0.0127], ["N", 0.1714, 0.1686, 0.0144], ["N", 0.3324, 0.4965, 0.0139], ["N", 0.5033, 0.8397, 0.0133], ["N", 0.5004, 0.3353, 0.0123], ["N", 0.661, 0.6657, 0.0123], ["N", 0.8335, 0.001, 0.0119], ["N", 0.668, 0.174, 0.0116], ["N", 0.8366, 0.5073, 0.0122], ["N", 0.001, 0.8333, 0.014], ["N", 0.9994, 0.337, 0.0136], ["Ga", 0.1661, 0.6658, 0.0532], ["Ga", 0.3339, 0.0005, 0.0525], ["Ga", 0.1704, 0.1696, 0.0542], ["Ga", 0.3343, 0.4996, 0.0532], ["Ga", 0.5004, 0.8348, 0.0529], ["Ga", 0.5008, 0.3343, 0.052], ["Ga", 0.6649, 0.6656, 0.0522], ["Ga", 0.8305, 0.9999, 0.0534], ["Ga", 0.666, 0.1684, 0.052], ["Ga", 0.8337, 0.5002, 0.052], ["Ga", 1.0, 0.8304, 0.0541], ["Ga", 1.0, 0.3349, 0.053], ["N", 0.0, 0.5, 0.0662], ["N", 0.1667, 0.8333, 0.0662], ["N", 0.0, 0.0, 0.0662], ["N", 0.1667, 0.3333, 0.0662], ["N", 0.3333, 0.6667, 0.0662], ["N", 0.3333, 0.1667, 0.0662], ["N", 0.5, 0.5, 0.0662], ["N", 0.6667, 0.8333, 0.0662], ["N", 0.5, 0.0, 0.0662], ["N", 0.6667, 0.3333, 0.0662], ["N", 0.8333, 0.6667, 0.0662], ["N", 0.8333, 0.1667, 0.0662], ["Ga", 0.0, 0.5, 0.1063], ["Ga", 0.1667, 0.8333, 0.1063], ["Ga", 0.0, 0.0, 0.1063], ["Ga", 0.1667, 0.3333, 0.1063], ["Ga", 0.3333, 0.6667, 0.1063], ["Ga", 0.3333, 0.1667, 0.1063], ["Ga", 0.5, 0.5, 0.1063], ["Ga", 0.6667, 0.8333, 0.1063], ["Ga", 0.5, 0.0, 0.1063], ["Ga", 0.6667, 0.3333, 0.1063], ["Ga", 0.8333, 0.6667, 0.1063], ["Ga", 0.8333, 0.1667, 0.1063], ["N", 0.1667, 0.6667, 0.1194], ["N", 0.3333, 1.0, 0.1194], ["N", 0.1667, 0.1667, 0.1194], ["N", 0.3333, 0.5, 0.1194], ["N", 0.5, 0.8333, 0.1194], ["N", 0.5, 0.3333, 0.1194], ["N", 0.6667, 0.6667, 0.1194], ["N", 0.8333, 1.0, 0.1194], ["N", 0.6667, 0.1667, 0.1194], ["N", 0.8333, 0.5, 0.1194], ["N", 0.0, 0.8333, 0.1194], ["N", 1.0, 0.3333, 0.1194], ["Ga", 0.1667, 0.6667, 0.1594], ["Ga", 0.3333, 1.0, 0.1594], ["Ga", 0.1667, 0.1667, 0.1594], ["Ga", 0.3333, 0.5, 0.1594], ["Ga", 0.5, 0.8333, 0.1594], ["Ga", 0.5, 0.3333, 0.1594], ["Ga", 0.6667, 0.6667, 0.1594], ["Ga", 0.8333, 1.0, 0.1594], ["Ga", 0.6667, 0.1667, 0.1594], ["Ga", 0.8333, 0.5, 0.1594], ["Ga", 0.0, 0.8333, 0.1594], ["Ga", 1.0, 0.3333, 0.1594], ["N", 0.0, 0.5, 0.1725], ["N", 0.1667, 0.8333, 0.1725], ["N", 0.0, 0.0, 0.1725], ["N", 0.1667, 0.3333, 0.1725], ["N", 0.3333, 0.6667, 0.1725], ["N", 0.3333, 0.1667, 0.1725], ["N", 0.5, 0.5, 0.1725], ["N", 0.6667, 0.8333, 0.1725], ["N", 0.5, 0.0, 0.1725], ["N", 0.6667, 0.3333, 0.1725], ["N", 0.8333, 0.6667, 0.1725], ["N", 0.8333, 0.1667, 0.1725], ["Ga", 0.0, 0.5, 0.2125], ["Ga", 0.1667, 0.8333, 0.2125], ["Ga", 0.0, 0.0, 0.2125], ["Ga", 0.1667, 0.3333, 0.2125], ["Ga", 0.3333, 0.6667, 0.2125], ["Ga", 0.3333, 0.1667, 0.2125], ["Ga", 0.5, 0.5, 0.2125], ["Ga", 0.6667, 0.8333, 0.2125], ["Ga", 0.5, 0.0, 0.2125], ["Ga", 0.6667, 0.3333, 0.2125], ["Ga", 0.8333, 0.6667, 0.2125], ["Ga", 0.8333, 0.1667, 0.2125], ["N", 0.1667, 0.6667, 0.2256], ["N", 0.3333, 1.0, 0.2256], ["N", 0.1667, 0.1667, 0.2256], ["N", 0.3333, 0.5, 0.2256], ["N", 0.5, 0.8333, 0.2256], ["N", 0.5, 0.3333, 0.2256], ["N", 0.6667, 0.6667, 0.2256], ["N", 0.8333, 1.0, 0.2256], ["N", 0.6667, 0.1667, 0.2256], ["N", 0.8333, 0.5, 0.2256], ["N", 0.0, 0.8333, 0.2256], ["N", 1.0, 0.3333, 0.2256], ["H", 0.3333, 1.0, 0.2465], ["H", 0.1667, 0.1667, 0.2465], ["H", 0.3333, 0.5, 0.2465], ["H", 0.5, 0.8333, 0.2465], ["H", 0.6667, 0.6667, 0.2465], ["H", 0.6667, 0.1667, 0.2465], ["H", 0.8333, 0.5, 0.2465], ["H", 0.0, 0.8333, 0.2465], ["H", 1.0, 0.3333, 0.2465], ["N", 0.456, 0.7508, 0.6662], ["Zn", 0.3404, 0.8339, 0.8798], ["La", 0.1366, 0.9934, 0.7529], ["O", 0.07, 0.8259, 0.7895], ["La", 0.2923, 0.985, 0.9321], ["O", 0.8566, 0.0829, 0.6636], ["O", 0.3279, 0.9704, 0.7582], ["La", 0.5551, 0.9531, 0.8203], ["O", 0.1773, 0.5852, 0.725], ["O", 0.2754, 0.5589, 0.7842], ["Zn", 0.1999, 0.6531, 0.9459], ["O", 0.7425, 0.7931, 0.8979], ["O", 0.1356, 0.2904, 0.9653], ["O", 0.9264, 0.4511, 0.6707], ["La", 0.2157, 0.9407, 0.8263], ["O", 0.9833, 0.2634, 0.7312], ["O", 0.0316, 0.7598, 0.7264], ["N", 0.2391, 0.8673, 0.6651], ["O", 0.7697, 0.0578, 0.9066], ["La", 0.9433, 0.4492, 0.7205], ["La", 0.7922, 0.0407, 0.7506], ["O", 0.655, 0.4293, 0.7094], ["N", 0.4789, 0.7922, 0.8636], ["N", 0.3368, 0.7709, 0.9175], ["La", 0.6627, 0.9114, 0.689], ["O", 0.6639, 0.8438, 0.9604], ["La", 0.9411, 0.2267, 0.8742], ["O", 0.4808, 0.482, 0.9597], ["O", 0.4477, 0.5181, 0.8994], ["La", 0.6814, 0.5324, 0.646], ["O", 0.0009, 0.056, 0.8536], ["Zn", 0.2084, 0.9735, 0.6372], ["O", 0.9329, 0.1498, 0.7877], ["O", 0.2343, 0.1626, 0.7876], ["La", 0.2726, 0.309, 0.6335], ["O", 0.5005, 0.0086, 0.9606], ["La", 0.5046, 0.2724, 0.7911], ["O", 0.3233, 0.16, 0.9614], ["O", 0.7673, 0.748, 0.6706], ["La", 0.6852, 0.2108, 0.9336], ["O", 0.3349, 0.1408, 0.6109], ["O", 0.4461, 0.1119, 0.8272], ["O", 0.5784, 0.7085, 0.723], ["La", 0.2021, 0.7163, 0.7667], ["O", 0.4873, 0.1414, 0.904], ["La", 0.2841, 0.3127, 0.9318], ["O", 0.6486, 0.1792, 0.7781], ["O", 0.0828, 0.3154, 0.911], ["La", 0.7954, 0.7147, 0.7199], ["O", 0.8089, 0.3324, 0.8899], ["La", 0.5979, 0.252, 0.8647], ["Zn", 0.5162, 0.022, 0.7534], ["La", 0.8786, 0.0033, 0.9417], ["O", 0.2327, 0.0686, 0.7084], ["O", 0.9574, 0.5166, 0.7712], ["O", 0.6788, 0.3353, 0.6148], ["La", 0.9076, 0.9532, 0.8135], ["Zn", 0.4964, 0.7098, 0.6296], ["O", 0.3172, 0.6508, 0.6115], ["La", 0.8427, 0.2705, 0.6419], ["O", 0.1866, 0.8608, 0.8714], ["O", 0.6791, 0.3748, 0.9598], ["La", 0.2788, 0.5839, 0.8326], ["O", 0.1481, 0.8158, 0.6115], ["O", 0.9925, 0.4576, 0.6115], ["O", 0.0974, 0.0394, 0.9204], ["O", 0.452, 0.5288, 0.822], ["O", 0.1963, 0.3821, 0.6687], ["La", 0.9143, 0.5557, 0.8715], ["O", 0.6682, 0.8552, 0.6114], ["La", 0.6651, 0.5804, 0.9293], ["Zn", 0.4892, 0.8318, 0.9477], ["Zn", 0.0231, 0.3566, 0.9452], ["O", 0.3533, 0.6616, 0.966], ["O", 0.9281, 0.673, 0.9096], ["O", 0.7149, 0.4089, 0.8183], ["Zn", 0.5136, 0.4323, 0.7328], ["O", 0.6237, 0.5052, 0.7669], ["La", 0.1757, 0.3325, 0.7673], ["O", 0.814, 0.8179, 0.7681], ["La", 0.9872, 0.8888, 0.8852], ["O", 0.5542, 0.8858, 0.7721], ["La", 0.1449, 0.6397, 0.6415], ["N", 0.0013, 0.1634, 0.6], ["O", 0.1541, 0.8143, 0.9632], ["La", 0.3456, 0.5625, 0.7017], ["N", 0.015, 0.513, 0.9589], ["Zn", 0.3938, 0.6477, 0.904], ["O", 0.1166, 0.0764, 0.6508], ["O", 0.5699, 0.1069, 0.6575], ["La", 0.0819, 0.1669, 0.6948], ["La", 0.4805, 0.1858, 0.6967], ["O", 0.2968, 0.7912, 0.8147], ["O", 0.6741, 0.8193, 0.8182], ["La", 0.6169, 0.6378, 0.8566], ["La", 0.5474, 0.6738, 0.7785], ["O", 0.6762, 0.4851, 0.8775], ["Zn", 0.1599, 0.8665, 0.6984], ["N", 0.3207, 0.3662, 0.7305], ["O", 0.8848, 0.7352, 0.8399], ["Zn", 0.4238, 0.905, 0.6606], ["O", 0.739, 0.1529, 0.8405], ["O", 0.4969, 0.5145, 0.6151], ["O", 0.4636, 0.3126, 0.6589], ["O", 0.6114, 0.0608, 0.7181], ["La", 0.8592, 0.3144, 0.8048], ["La", 0.8865, 0.9228, 0.6352], ["Zn", 0.504, 0.1981, 0.632], ["O", 0.8397, 0.7114, 0.9626], ["O", 0.8954, 0.9673, 0.7172], ["O", 0.0347, 0.4401, 0.8422], ["Zn", 0.6372, 0.8939, 0.8884], ["La", 0.8437, 0.626, 0.7926], ["O", 0.844, 0.1749, 0.9618], ["Zn", 0.9669, 0.6527, 0.9477], ["O", 0.826, 0.6876, 0.6139]]}, "definitions": "The barrier for holes is the channel's valence edge less the insulator's, and that for electrons is the insulator's conduction edge less the channel's. By our own rule, the glass's valence edge passes over one filled level for every 20 anions, which in oxides usually puts it 0.2 to 0.7 eV under the highest, and with nitrogen can put it further. Its conduction edge passes over up to as many empty levels that are spread over fewer than ten atoms.", "run_times": ["r²SCAN and HSE06 on the channel's crystal (4 atoms): 11 s on 16 vCPUs (Intel Xeon).", "melt, quench and vibrations of the glass with PET-MAD, 6 runs (98 atoms): 1,803 to 2,011 s each on 4 vCPUs (AMD EPYC).", "r²SCAN relaxation of the glass in the DFT code, 6 runs (98 atoms): 229 to 930 s each on 16 vCPUs (AMD EPYC, Intel Xeon).", "levels of the glass in the DFT code, once with HSE06 and twice with dielectric-dependent PBE0, 6 runs (98 atoms): 443 to 724 s each on 16 vCPUs (AMD EPYC, Intel Xeon).", "melt and quench of the insulator on the channel with PET-MAD, 10 runs (284 atoms): 761 to 2,189 s each on 16 vCPUs (AMD EPYC, Intel Xeon).", "r²SCAN relaxation of the stack in the DFT code, 10 runs (374 atoms): 537 to 1,206 s each on 16 vCPUs (AMD EPYC, Intel Xeon)."]}